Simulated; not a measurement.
{"formula": "Li3Mg5GeBi3", "space_group": "R3m", "property": "relaxed structure and formation energy", "method": {"name": "r²SCAN+rVV10", "program": "our DFT code"}, "notes": ["A learned potential took the relaxation's first steps, and DFT finished it. No distortion of lower symmetry was looked for, except any that an order of spins or orbitals brings, so the crystal may be unstable against one.", "The values with spin–orbit coupling rest on a further run, with no atom moved. All the others leave it out. In our tests on six compounds, our DFT code and VASP differed by 0.01 eV per atom on average in the coupling's effect on the formation energy.", "The hull is built from a list of measured and predicted phases of these elements, in the same method. Most of those were relaxed by a learned potential and then loosely by DFT, which in a few left the potential's cell as it was.", "Without spin–orbit coupling, which lowers free atoms of Tl, Pb, Bi and Po, the cohesive energy is too high.", "A label such as Li1 counts that element's sites, in the structure's order.", "Our list of phases has no other structure of this formula, so none was compared.", "Its two gaps alone don't show whether spin–orbit coupling has inverted the bands.", "Without spin–orbit coupling, the gap in r²SCAN+rVV10 of a compound of Pb, Bi or Po can be far wider than the real one, as it is in PbTe and Bi₂Te₃.", "With spin–orbit coupling a gap in r²SCAN+rVV10 is usually too narrow, unless the bands are inverted, so it needn't be nearer the real one than the gap without."], "values": {"formation_energy_eV_per_atom": -0.46, "energy_above_hull_meV_per_atom": 21, "cohesive_energy_eV_per_atom": 2.6, "band_gap_eV": 0.88, "gap_is_direct": false, "least_direct_gap_eV": 1.06, "density_g_per_cm3": 4.76, "volume_Å3_per_atom": 24.49, "magnetic_order": "none", "formation_energy_with_spin_orbit_eV_per_atom": -0.442, "band_gap_with_spin_orbit_eV": 0.36, "least_direct_gap_with_spin_orbit_eV": 0.55, "dimensions_of_bonding": 3, "is_polar": true, "nearest_neighbours_Å": {"Mg–Ge": 2.71, "Li–Ge": 2.72, "Li–Bi": 2.88, "Mg–Bi": 2.88}, "neighbours": {"Li1": "1 Ge at 2.72 Å, 3 Bi at 2.92 Å and 6 Mg (3 at 3.26 and 3 at 3.40 Å)", "Li2 and Li3": "4 Bi at 2.88 to 2.94 Å and 6 Mg at 3.33 to 3.41 Å", "Mg1": "1 Ge at 2.71 Å, 3 Bi at 2.92 Å, 3 Mg at 3.32 Å and 3 Li at 3.41 Å", "Mg2": "3 Ge at 2.85 Å, 1 Bi at 2.91 Å, 3 Mg at 3.19 Å and 3 Li at 3.26 Å", "Mg3 and Mg5": "4 Bi at 2.88 to 2.95 Å and 6 Li at 3.33 to 3.40 Å", "Mg4": "3 Ge at 2.82 Å, 1 Bi at 3.01 Å and 6 Mg (3 at 3.19 and 3 at 3.32 Å)", "Ge": "7 Mg (1 at 2.71, 3 at 2.82 and 3 at 2.85 Å) and 1 Li at 2.72 Å", "Bi1 and Bi2": "4 Mg at 2.88 to 2.95 Å and 4 Li at 2.89 to 2.94 Å", "Bi3": "3 Li at 2.88 Å and 5 Mg (3 at 2.92, 1 at 2.94 and 1 at 3.01 Å)"}, "lowest_mixture_of_other_formulas": [{"formula": "LiMgBi", "space_group": "F-43m", "share_of_atoms": 0.75, "formation_energy_eV_per_atom": -0.526, "structure_is_from": "the Materials Project"}, {"formula": "Mg2Ge", "space_group": "Fm-3m", "share_of_atoms": 0.25, "formation_energy_eV_per_atom": -0.349, "structure_is_from": "the Materials Project"}], "energy_above_that_mixture_meV_per_atom": 21}, "structure": {"cell": {"a": 4.687, "c": 46.344}, "sites": [["Li", "3a", 0, 0, 0], ["Li", "3a", 0, 0, 0.2471], ["Li", "3a", 0, 0, 0.4951], ["Mg", "3a", 0, 0, 0.1171], ["Mg", "3a", 0, 0, 0.3727], ["Mg", "3a", 0, 0, 0.6221], ["Mg", "3a", 0, 0, 0.7424], ["Mg", "3a", 0, 0, 0.8708], ["Ge", "3a", 0, 0, 0.0587], ["Bi", "3a", 0, 0, 0.3099], ["Bi", "3a", 0, 0, 0.5585], ["Bi", "3a", 0, 0, 0.8074]], "relaxed_in": "r²SCAN+rVV10", "before_relaxation": {"source": "a calculated one, made by putting other elements into a structure from the Materials Project or the Crystallography Open Database and relaxing it with the learned potential PET-OMat", "space_group": "R3m", "cell": {"a": 4.743, "c": 46.631}, "sites": [["Li", "3a", 0, 0, 0], ["Li", "3a", 0, 0, 0.2468], ["Li", "3a", 0, 0, 0.4945], ["Mg", "3a", 0, 0, 0.1165], ["Mg", "3a", 0, 0, 0.3728], ["Mg", "3a", 0, 0, 0.6221], ["Mg", "3a", 0, 0, 0.7418], ["Mg", "3a", 0, 0, 0.8705], ["Ge", "3a", 0, 0, 0.058], ["Bi", "3a", 0, 0, 0.3098], ["Bi", "3a", 0, 0, 0.5583], ["Bi", "3a", 0, 0, 0.807]]}}, "notes_on_the_results": {"notes": ["The formation energy is relative to bcc Li, hcp Mg, diamond Ge and rhombohedral Bi.", "No moments survive from a start with parallel spins.", "The band gap is indirect, from Γ to the zone-boundary point k = (0, 0.5, 1). The least direct gap lies at Γ. Here k is in the reciprocal axes of the conventional cell."], "on_the_method": {"known_error": "On compounds with a large volume per atom in our tests, it missed measured formation enthalpies by 0.06 eV per atom and volumes by 1.7% on average. Its competing phases and elements may have used any of our builds. Put on one zero, their energies agreed within 0.13 meV per atom in nine of ten, but about one magnetic run in fifty ended in another state."}}, "run_times": {"relaxation_and_ground_state": ["Our DFT code, r²SCAN+rVV10 single point, 3 runs (12 atoms): from 8 s (49 k-points) to 15 s (49 k-points, spin-polarised) on 4 vCPUs (Intel Xeon), summing to 37 s.", "Our DFT code, r²SCAN+rVV10 relaxation (12 atoms, 100 k-points, 5 steps): 16 s on 16 vCPUs (Intel Xeon).", "Our DFT code, r²SCAN+rVV10 single point with band energies (12 atoms, 100 k-points, bands at 59 k-points): 9 s on 16 vCPUs (Intel Xeon).", "Our DFT code, r²SCAN+rVV10 single point with band energies, 5 runs (12 atoms, 100 k-points): from 13 s (bands at 11 k-points) to 17 s (bands at 19 k-points) on 4 vCPUs (Intel Xeon), summing to 75 s.", "Our DFT code, r²SCAN+rVV10+SOC single point with band energies, 2 runs (12 atoms, 49 k-points): 12 s (with a search for the band edges over many further k-points) and 14 s (bands at 8 k-points) on 16 vCPUs (Intel Xeon).", "Together these used 21 vCPU-minutes."]}}